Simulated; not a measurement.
{"formula": "K5AuO2I2", "space_group": "Pbam", "property": "spin–orbit splittings at the band edges", "method": {"name": "r²SCAN with spin–orbit coupling", "program": "dft", "known_error": "In our tests on 11 semiconductors with no atom heavier than tellurium, r²SCAN's split-off energies were typically 5% under the measured ones (in Carrier and Wei, arXiv:cond-mat/0403409), while its gaps are usually too narrow, and its spin splittings have had only one test against measurement (Sakano et al., arXiv:1205.3005)."}, "notes": ["The bands, and so the gap, were made self-consistent with spin–orbit coupling, with no atom moved.", "The crystal has an inversion, which with time reversal keeps every level twofold, so no band's spins are split.", "Coordinates of k are in the reciprocal axes of the conventional cell.", "The remaining notes are on the crystal's structure and ground state.", "In our tests on compounds of Rh, Ir, Pd, Pt or Au with oxygen or a halogen, the gap in r²SCAN+rVV10 was typically 30 to 50% narrower than HSE06's, which may itself be too wide."], "structure": {"cell": {"a": 7.131, "b": 13.928, "c": 5.459}, "sites": [["K", "2a", 0, 0, 0], ["K", "4g", 0.0966, 0.2608, 0], ["K", "4h", 0.1684, 0.6008, 0.5], ["Au", "2c", 0, 0.5, 0], ["O", "4g", 0.1837, 0.6108, 0], ["I", "4h", 0.1537, 0.8551, 0.5]], "relaxed_in": "r²SCAN+rVV10", "starting_structure": "a measured one from the Crystallography Open Database"}, "values": {"r²SCAN_gap_without_the_coupling_eV": 2.62, "r²SCAN_gap_with_the_coupling_eV": 2.52, "valence_top_at": "near k = (0.42, 0, 0)", "conduction_bottom_at": "near k = (0.08, 0, 0)", "valence_spin_splitting_meV": 0, "valence_spin_splitting_coefficient_α_eV_Å": 0, "conduction_spin_splitting_meV": 0, "conduction_spin_splitting_coefficient_α_eV_Å": 0}, "ground_state": {"method": "r²SCAN+rVV10", "program": "dft", "energy_above_hull_meV_per_atom": 0, "magnetic_order": "none"}, "notes_on_the_results": {"notes": ["Without the coupling, neither edge is a threefold level that lies clear of the other bands, so no split-off energy is given."]}, "run_times": {"this_property": ["r²SCAN single point, 2 runs (20 atoms): 26 s (24 k-points) and 47 s (80 k-points) on 4 vCPUs (AMD EPYC).", "r²SCAN single point with band energies, 2 runs (20 atoms, 24 k-points): 12 s (bands at 16 k-points) and 18 s (bands at 42 k-points) on 16 vCPUs (AMD EPYC).", "r²SCAN single point with band energies (20 atoms, 24 k-points, bands at 7 k-points): 22 s on 4 vCPUs (AMD EPYC).", "r²SCAN+SOC single point with band energies (20 atoms, 24 k-points, with a search for the band edges over many further k-points): 35 s on 16 vCPUs (AMD EPYC).", "Together these used 24 vCPU-minutes."]}}